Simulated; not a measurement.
{"formula": "K2TeOF4", "space_group": "Cmcm", "property": "elastic stiffness", "method": {"name": "r²SCAN, from the stresses under small strains with the atoms relaxed, at 0 K", "program": "dft", "known_error": "In our tests of r²SCAN on semiconductors and insulators without moments, the bulk modulus was typically 6% from the measured one (167 crystals), and the shear modulus 4%, mostly too high (57)."}, "notes": ["The values leave out spin–orbit coupling.", "The remaining notes are on the crystal's structure and ground state.", "The gap of a halide in r²SCAN is typically 25 to 35% too narrow, by our tests."], "caution": "Some of these results are doubtful; see the notes after them.", "structure": {"cell": {"a": 6.257, "b": 13.48, "c": 6.638}, "sites": [["K", "4c", 0, 0.0616, 0.25], ["K", "4c", 0, 0.7463, 0.25], ["Te", "4c", 0, 0.3943, 0.25], ["O", "4c", 0, 0.2612, 0.25], ["F", "16h", 0.2401, 0.3892, 0.0346]], "relaxed_in": "r²SCAN", "starting_structure": "a calculated one from the Materials Project"}, "values": {"bulk_modulus_GPa": null, "shear_modulus_GPa": null, "young_modulus_GPa": null, "poisson_ratio": null, "elastically_stable": null, "elastic_constants_GPa": null, "density_g_per_cm3": 3.53}, "ground_state": {"method": "r²SCAN", "program": "dft", "energy_above_hull_meV_per_atom": 9, "magnetic_order": "none"}, "notes_on_the_results": {"notes": ["A strain of about 1% moves atoms by up to 0.56 Å, and that cell ends about 8 meV per atom below the relaxed crystal. So the crystal is unstable, or only a small barrier keeps it from a lower structure, and there are no reliable elastic constants. Atoms of the site F move furthest, one of them roughly along [101], under the strain ε₂ = +1%, ε₅ = −1.5% (x along a and y in the plane of a and b).", "A linear fit to the stresses all the same gives, in GPa, C₁₁ = 41.6, C₁₂ = 8.2, C₁₃ = 29.7, C₂₂ = 41.2, C₂₃ = 13.7, C₃₃ = 51.7, C₄₄ = −32.1, C₅₅ = −6.8, C₆₆ = −5.4 (atoms relaxed under strains of about 1%, x along a and y in the plane of a and b). By those the crystal would be mechanically unstable. These numbers may be far off, and don't count as results.", "That fit includes the lower structure's stress, so its numbers aren't this crystal's."]}, "run_times": {"this_property": ["r²SCAN relaxation in a fixed cell for the elastic constants, 6 runs (16 atoms, 96 k-points): from 23 s (9 steps) to 34 s (10 steps) on 16 vCPUs (AMD EPYC), summing to 2.7 min."]}}